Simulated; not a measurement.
{"formula": "K3NaAg2Sb2", "space_group": "Pm", "property": "refractive index and optical absorption", "method": {"name": "r²SCAN+rVV10 by independent particles, moved to HSE06's gap, without excitons, local fields, phonons or spin–orbit coupling", "program": "dft", "known_error": "In our tests on 54 crystals with direct gaps over 1.2 eV, it missed the refractive index measured below the gap by 3% on average, while Abbe numbers were about a quarter too high, and absorption near the edge was often only half the measured."}, "notes": ["If p, d or f levels of Sb form a band edge, spin–orbit coupling mixes them, which can brighten a weak or forbidden transition, though not one that parity forbids, and can shrink the spread between polarisations.", "The onsets share the error of HSE06's gap. In our tests on 80 compounds of Cu or Ag, HSE06 missed the measured gap by 0.35 eV on average, and was usually too narrow.", "The remaining notes are on the crystal's structure and ground state.", "The gap in r²SCAN+rVV10 is typically 20 to 30% too narrow, by our tests."], "caution": "Some of these results are doubtful; see the notes after them.", "structure": {"cell": {"a": 6.313, "b": 6.03, "c": 6.78, "beta": 102.11}, "sites": [["K", "1a", 0, 0, 0], ["K", "1a", 0.3673, 0, 0.6694], ["K", "1b", 0.0905, 0.5, 0.358], ["Na", "1b", 0.7301, 0.5, 0.6848], ["Ag", "2c", 0.5457, 0.248, 0.189], ["Sb", "1a", 0.8155, 0, 0.4635], ["Sb", "1b", 0.2978, 0.5, 0.9027]], "relaxed_in": "r²SCAN+rVV10", "starting_structure": "a calculated one from the Open Quantum Materials Database"}, "values": {"refractive_index_at_long_wavelengths": 2.78, "electronic_permittivity": 7.76, "refractive_index_at_589_nm": 3.99, "refractive_index_at_589_nm_by_polarisation": {"at 35° from c": 2.98, "at 47° from a": 4.28, "along b": 4.57}, "birefringence_at_long_wavelengths": 0.534, "birefringence_at_589_nm": 1.594, "abbe_number": null, "onset_of_direct_absorption_at_1_per_μm_eV": 1.92, "onset_above_band_gap_eV": 0.43, "onset_of_direct_absorption_at_10_per_μm_eV": 2.14, "direct_absorption_at_589_nm_per_μm": 7.7, "efficiency_of_an_ideal_solar_cell_0.5_μm_thick_by_direct_absorption_percent": 18.4}, "ground_state": {"method": "r²SCAN+rVV10", "program": "dft", "energy_above_hull_meV_per_atom": 15, "magnetic_order": "none"}, "notes_on_the_results": {"notes": ["Every transition is moved up by 0.26 eV, which makes the least direct gap 1.83 eV, as in HSE06. The band gap in HSE06 is 1.48 eV, and without phonons nothing is absorbed between the two.", "The transition across r²SCAN+rVV10's least direct gap, at Γ, is weak: its Kane energy 2|p|²/m is 0.19 eV, as a mean over polarisations. The first transition at that point whose mean Kane energy is 1 eV or more lies 0.27 eV higher.", "Some polarisation reaches 1 per μm at 1.86 eV, and at 2.08 eV all of them do, a spread of 0.22 eV. The first polarisation lies at 26° from c and the last at 29° from a, 81° apart.", "Up to 9 eV, the mean ε₂, smoothed by 0.1 eV, has a peak of 14 at 3.0 eV.", "Light of 589 nm lies above the direct gap, so the index there is the real part of a complex one, which we haven't tested and which can change fast with the wavelength. The mean index rises by 0.2147 from 656 to 486 nm, for an Abbe number of 14.0, which doesn't count, since the crystal absorbs at or near those wavelengths.", "Sunlight (AM1.5G) offers 29.6 mA/cm² above the band gap of 1.48 eV, of which a film 500 nm thick on a mirror, with no reflection at its front, absorbs 17.1 by direct transitions. With only the radiative loss of a perfect absorber with that gap, a film's efficiency would be 18.4%. With so indirect a gap a real film also absorbs with a phonon's help, as silicon does, and could be far more efficient.", "Spin–orbit coupling, which is left out, narrows the least direct gap by 0.05 eV, and may move the onsets by as much."]}, "run_times": {"this_property": ["HSE06 single point with band energies (8 atoms, 64 k-points, bands at 1 k-point): 28 s on 16 vCPUs (Intel Xeon).", "r²SCAN+rVV10 single point with independent-particle optics (8 atoms, 72 k-points, 36-point k-mesh for the optics, 97 bands, k·p interpolation between the k-points): 75 s on 4 vCPUs (Intel Xeon).", "r²SCAN+rVV10 single point with independent-particle optics (8 atoms, 72 k-points, 1 k-point for the optics, 16 empty bands): 68 s on 4 vCPUs (Intel Xeon).", "Together these used 17 vCPU-minutes."]}}